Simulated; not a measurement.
{"formula": "TiV2O7", "space_group": "Pa-3", "property": "Bader charges", "method": {"name": "r²SCAN, with Bader's analysis of the density", "program": "our DFT code", "known_error": "In our tests on over 100 crystals, our DFT code's and VASP's mean charges of an element differed by 0.01 e in the median, and by about 0.3 e at most, in perchlorates, where our DFT code's match a calculation with all the electrons."}, "notes": ["A Bader charge is not an oxidation state: in a salt it's usually smaller, and in an alloy it also counts how the atoms share the space.", "Our own script averages the atoms' charges, and gives any maximum of the density on a bond between two like atoms of a non-metal or metalloid to those atoms.", "The remaining notes are on the crystal's structure and ground state.", "In our tests on thirteen oxides of pentavalent V, the gap in r²SCAN was from 13% narrower than the measured one to 30% wider, and more often wider."], "structure": {"cell": {"a": 8.566}, "sites": [["Ti", "4a", 0, 0, 0], ["V", "8c", 0.3812, 0.3812, 0.3812], ["O", "4b", 0.5, 0.5, 0.5], ["O", "24d", 0.0643, 0.6933, 0.4013]], "relaxed_in": "r²SCAN", "starting_structure": "a calculated one from the Materials Project"}, "values": {"mean_charges_e": {"Ti": 2.43, "V": 2.32, "O": -1.01}, "mean_basin_volumes_Å3": {"Ti": 6.8, "V": 7.8, "O": 18.0}}, "ground_state": {"method": "r²SCAN", "program": "our DFT code", "energy_above_hull_meV_per_atom": 0, "magnetic_order": "none"}, "notes_on_the_results": {"notes": ["The basins leave out 6% of the cell, where the density is under 0.001 electrons per bohr³."]}, "run_times": {"this_property": ["Our DFT code, r²SCAN single point with Bader charges (40 atoms, 54 k-points): 39 s on 4 vCPUs (AMD EPYC)."]}}